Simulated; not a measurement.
{"formula": "TbBi2O4Br", "space_group": "P4/mmm", "property": "point defect", "of": {"defect": "O vacancy"}, "method": {"name": "r²SCAN supercell at one k-point, searched from several starting structures in PBEsol, corrected for its size, and set against HSE06's band edges", "program": "VASP 6.6.1, with our DFT code for the band edges and the permittivity, and pydefect 0.10.1 for the correction", "known_error": "Seven anion vacancies' levels were 0.6 eV from measured ones on average; formation energies were 0.5 eV off for Schottky and Frenkel pairs, nearly all in halides, and a like calculation of neutral oxygen vacancies was 0.8 eV off."}, "notes": ["Charges from +2 to 0 were calculated, in a supercell of 64 atoms whose images lie 11.0 Å apart. There, at one mean-value k-point, away from Γ, VASP relaxed six defect structures with PBEsol, and then, with r²SCAN, the best at each charge that the defect held. A relaxation stops, often at its first step in the second functional, once it is predicted to gain under 4 meV more in the first or 8 meV in the second, and that gain is counted. One that runs out of steps may have up to 50 meV left. The size correction (after Kumagai and Oba) uses a static permittivity of 16 to 28 by axis.", "The competing phases have Tb only as trivalent, so a real phase with another valence could raise the defect's least cost.", "The remaining notes are on the crystal's structure and ground state.", "Tb is calculated as trivalent, with its 4f electrons held in the core, so their moment and levels are left out. Its PAW file is pslibrary's, regenerated with an added f projector that was set by agreement with VASP.", "Tb's filled 4f level can really lie above the anions' bands, and narrow the gap greatly.", "The gap in r²SCAN is typically 20 to 30% too narrow, by our tests.", "With spin–orbit coupling a gap in r²SCAN is usually too narrow, so it needn't be nearer the real one than the gap without.", "The ground state's values with spin–orbit coupling are our DFT code's without it, plus the changes that VASP finds in r²SCAN, since our DFT code can't add it with our PAW files that hold 4f electrons in the core."], "caution": "Some of these results are doubtful; see the notes after them.", "values": {"host_band_gap_eV": 2.27, "stable_charges": [2, 1], "further_charges_may_be_stable": true, "transition_levels": [{"charges": "+2/+1", "above_valence_band_eV": null, "below_conduction_band_eV": null}], "formation_energy_with_fermi_level_at_valence_band_top_eV": {"+2": -2.84, "+1": null}, "formation_energy_with_fermi_level_in_mid_gap_eV": -0.57, "growth_for_these_energies": {"favours_the_defect": "most", "chemical_potentials_from_elements_at_0_K_eV": {"O": -2.56}, "in_equilibrium_with": ["elemental Bi", "solid TbOBr (structure by analogy)"]}, "opposite_growth": {"chemical_potentials_from_elements_at_0_K_eV": {"O": -1.1}, "in_equilibrium_with": ["O₂ gas at 1000 K and 1 bar"], "adds_to_formation_energy_eV": 1.46}, "unpaired_electrons": {"+2": 0, "+1": 1}}, "structure": {"cell": {"a": 3.886, "c": 9.265}, "sites": [["Tb", "1a", 0, 0, 0], ["Bi", "2h", 0.5, 0.5, 0.2683], ["O", "4i", 0, 0.5, 0.1497], ["Br", "1b", 0, 0, 0.5]], "relaxed_in": "r²SCAN", "starting_structure": "a measured one from the Crystallography Open Database"}, "ground_state": {"method": "r²SCAN", "program": "our DFT code", "energy_above_hull_meV_per_atom": 0, "magnetic_order_without_4f_moments": "none"}, "notes_on_the_results": {"notes": ["Aligned by the mean electrostatic potential, HSE06's valence-band top lies 0.41 eV below r²SCAN's, and its conduction-band bottom 0.13 eV above r²SCAN's, whose gap is 1.74 eV with the supercell's settings. These values leave out spin–orbit coupling, which narrows the ground state's gap by 0.18 eV. The 4f electrons of Tb are held in the core, so any band edge, level or trapping that they would bring is left out. Unless it is said below, a deep level stays put while those edges move, so its depth changes by that edge's shift.", "It isn't known whether the defect can turn negative.", "At a charge of +2, its 2 nearest Bi (at first 2.23 Å away) move about 0.3 Å outwards, and its 2 nearest Tb (at first 2.39 Å away) move about 0.2 Å outwards. At a charge of +1 the defect has the localised electron. 46% of its orbital is on one Bi, with 6% on another Bi nearby. The first Bi's 3 bonds to O, of 2.13 to 2.20 Å, lengthen by 0.07 Å, and its 2 bonds to Br, of 3.24 Å, lengthen by 0.33 Å. The Bi moves 0.33 Å relative to those neighbours.", "The following capture's numbers are only for information, and aren't settled, since the energy of one of its two charges isn't. At a charge of +1 the defect can capture a hole from the valence-band top, which frees 1.99 eV. The atoms then move, by 5.9 amu^½ Å in mass-weighted distance, and give 0.94 eV to phonons, so the emission peaks at 1.05 eV. Of that relaxation, 0.24 eV is the correction for the cell's size, mostly for the ions' polarisation beyond it. The motion and its forces are only those within the cell. By the forces that set off that motion, the phonons' mean energy is 34 meV, and so the Huang–Rhys factor is 27. That makes the band 0.42 eV wide at half its height in the cold, and 0.55 eV at 300 K. The two states' parabolas cross 0.30 eV up, which is the classical barrier to capture without light. Any error in HSE06's gap passes into these energies.", "These further numbers aren't settled. By r²SCAN's own states, at +2, +1 and 0, without the trapped one, the metastable (+1/0) lies 0.11 eV below the conduction-band bottom, and (+2/0) lies 0.07 eV below the conduction-band bottom.", "At a charge of +1 the electron is loosely trapped. In our tests such ones came out up to 1.1 eV deeper than in HSE06, so that charge's energy and levels aren't settled. Whether a charge more negative than +1 is stable isn't known, since that turns on an energy that this method can't give.", "These numbers aren't settled, and are only for information. With the Fermi level at the valence-band top, the formation energy came out at −0.85 eV at a charge of +1 and 1.42 eV or less at 0. A bound isn't a run's energy, but that of the next charge with a weakly bound carrier added. A localised carrier's energy is from an orbital of the distorted cell without it, and moves with its band edge from r²SCAN to HSE06. Counted from the valence-band top, the runs put the level (+2/+1) at 1.99 eV.", "Br₂ and O₂ are taken as no richer than at 1000 K and 1 bar, and all else is at 0 K. With the Fermi level less than 1.42 eV above the valence-band top its energy is below zero, so it would form until it had pushed the Fermi level back.", "The remaining notes are on the crystal's structure and ground state.", "The ground state's band edges weren't searched for again with spin–orbit coupling, so its gap with that may be too wide."]}, "run_times": {"this_property": ["Our DFT code, r²SCAN single point, 2 runs (8 atoms): 11 s (72 k-points) and 13 s (256 k-points) on 4 vCPUs (Intel Xeon).", "Our DFT code, HSE06 single point with band energies (8 atoms, 72 k-points, bands at 2 k-points): 33 s on 16 vCPUs (Intel Xeon).", "Our DFT code, r²SCAN single point with band energies (8 atoms, 128 k-points, bands at 4 k-points): 14 s on 4 vCPUs (Intel Xeon).", "Our DFT code, r²SCAN DFPT Γ-point phonons, permittivity and Born charges with their ground state (8 atoms, 100 k-points, 400-point k-mesh for the field's response in a reduced basis, 1,176-point k-mesh for the sum of the electric susceptibility): 80 s on 16 vCPUs (AMD EPYC).", "pydefect, finite-size charge corrections, 12 runs: 2 to 5 s each on 4 vCPUs (AMD EPYC), summing to 30 s.", "Its runs, timed or not, include those on the perfect crystal, and any on an element, but not those behind its hull of competing phases."]}}